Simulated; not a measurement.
{"formula": "Rb3LiPu2Se6", "space_group": "C2/m", "property": "magnetic ordering temperature, exchange couplings and magnons", "method": {"name": "r²SCAN linear response, with a classical Monte Carlo", "program": "The DFT code and UppASD 6.0.2", "known_error": "Our tests had too few crystals with such spins to give its error."}, "notes": ["These values belong to the calculated collinear order, which may well not be the real one, and another order would have others.", "The spins are turned slightly, with all the electrons free to relax, and the energy is mapped on E = −Σ J e·e over pairs of unit vectors, so a positive J favours parallel spins.", "The response is on a k-mesh of 100 points, with 132 empty bands and a smearing of 0.05 eV.", "The Curie–Weiss temperature is much rougher than an ordering temperature, and can have the wrong sign where couplings compete.", "With the same couplings, quantum spins S would have mean-field and Curie–Weiss temperatures (S + 1)/S times as large as these classical ones.", "An element's sites are numbered as they come in the structure.", "The remaining notes are on the crystal's structure and ground state.", "A partly filled 5f shell has several states in r²SCAN, and a calculation can end in one that is up to 0.1 eV per atom above the lowest, with another gap and another ranking of the magnetic orders.", "r²SCAN puts the filled 5f levels of plutonium too high and the empty ones too low, so the real gap may be much wider than r²SCAN's.", "r²SCAN+rVV10 can choose the wrong magnetic order, or give one to a crystal that really has none."], "caution": "Some of these results are doubtful; see the notes after them.", "values": {"curie_temperature_K": null}, "structure": {"cell": {"a": 7.391, "b": 12.81, "c": 8.057, "beta": 107.61}, "sites": [["Rb", "2a", 0, 0, 0], ["Rb", "4g", 0, 0.3409, 0], ["Li", "2d", 0, 0.5, 0.5], ["Pu", "4h", 0, 0.1674, 0.5], ["Se", "4i", 0.2207, 0, 0.6865], ["Se", "8j", 0.236, 0.3277, 0.6924]], "relaxed_in": "r²SCAN+rVV10", "starting_structure": "a calculated one from the Alexandria database"}, "ground_state": {"method": "r²SCAN+rVV10", "program": "dft", "energy_above_hull_meV_per_atom": 45, "magnetic_order": "ferromagnetic", "kind_of_order_is_decided_in_this_method": false}, "notes_on_the_results": {"notes": ["Because of the f moments of Pu, none of the figures below is given as a value.", "In this calculation it is an insulator, with a gap of 0.40 eV. That is judged on a k-mesh, between whose points so narrow a gap may close. Its spins are Pu 4.00 μB, with what they induce around them. The moments on Se1 (0.13 μB) and Se2 (0.13 μB) count as induced, and not as spins. Spin–orbit coupling is left out, and the functional describes the f moments of Pu badly, so what follows may be far from the truth.", "The chief couplings in meV, each with the first atom's number of such neighbours: Pu–Pu +15.0 (2 at 4.26 Å), +16.9 (1 at 4.29 Å), +0.13 (6 at 7.39 Å), −0.04 (4 at 9.13 Å).", "All of one atom's couplings add up to: Pu +47.3 meV. The model fades them out between 7 and 14 Å, and each sum is of the faded ones, though the chief couplings are given whole.", "Cooled in UppASD, the model ends in another collinear order, 0.31 meV per spin below this order. That gain is 1.3% of the cooled state's energy. In that state the Pu–Pu pairs at 9.13 Å that are parallel in this order have a mean cosine of −1.00, and the Pu–Pu pairs at 10.08 Å that are parallel in this order have a mean cosine of −1.00.", "In a classical Monte Carlo (UppASD) the cooled state orders at 83 K, against 185 K in mean field. That state isn't the collinear order that was calculated. In one direction its order has next to no stiffness, since its layers or chains are hardly coupled or since couplings cancel, and a lone layer or chain of such spins never quite orders. So the Monte Carlo's figure is only an estimate: the temperature at which the order spreads across the finite sample that was simulated, or across one of its layers. Whether and where the real crystal orders would depend on its anisotropy and on quantum fluctuations, which are left out. The Curie–Weiss temperature is +183 K for these classical spins.", "The remaining notes are on the crystal's structure and ground state.", "The ground state's moments on plutonium are the spins alone, without the orbital moments that spin–orbit coupling brings. The real moments on plutonium, and their order, may be quite different, or they may vanish.", "The magnetic order is undecided, since the states that were compared may fill their orbitals differently."]}, "run_times": {"this_property": ["r²SCAN single point (12 atoms, 45 k-points, spin-polarised, light settings): 74 s on 4 vCPUs (Intel Xeon).", "r²SCAN single point with exchange couplings (12 atoms, 100 k-points, spin-polarised): 9.1 min on 16 vCPUs (Intel Xeon).", "UppASD, classical Heisenberg Monte Carlo temperature scan with the model's ground state (2 spins and 60 couplings per cell, supercells of some thousands of spins): 54 s on 16 vCPUs (AMD EPYC).", "Together these used 2.8 vCPU-hours."]}}